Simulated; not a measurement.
{"formula": "YTiCo4", "space_group": "F-43m", "property": "relaxed structure and formation energy", "method": {"name": "r²SCAN", "program": "dft", "known_error": "On magnetic metals in our tests, it missed measured formation enthalpies by 0.08 eV per atom and volumes by 2% on average. Its competing phases and elements may have used any of our builds. Put on one zero, their energies agreed within 0.13 meV per atom in nine of ten, but about one magnetic run in fifty ended in another state."}, "notes": ["A learned potential took the relaxation's first steps, and DFT finished it. No distortion of lower symmetry was looked for, except any that an order of spins or orbitals brings, so the crystal may be unstable against one.", "The hull is built from a list of measured and predicted phases of these elements, in the same method. Most of those were relaxed by a learned potential and then loosely by DFT, which in a few left the potential's cell as it was.", "In our tests the cohesive energies of 22 transition metals missed by 0.4 eV per atom on average, and a compound carries its elements' errors in proportion.", "The states at the Fermi level are averaged over about 0.1 eV.", "The formation energy is relative to hcp Y (ferromagnetic in r²SCAN, unlike the real metal; the moments lower that metal by about 40 meV per Y atom), ω-Ti (lower in r²SCAN than its usual form) and ferromagnetic fcc Co (lower in r²SCAN than its usual form).", "Our list of phases has no other structure of this formula, so none was compared.", "r²SCAN puts the magnetic metals Cr, Fe and Co too low in energy beside many of their compounds, so one that has been made can seem unstable, most of all where that element is among its competing phases. In our tests, the formation energies of CoSb, Co₂P, Zr₂Co, HfCo₂, FeGe, FeSi and Cr₃Si lay about 0.1 to 0.2 eV per atom above measured ones, but those of Pt's alloys with Cr or Fe (CrPt₃, FePt, FePt₃ and Fe₃Pt) lay about as far below.", "r²SCAN can give a metal moments that are too large, or that the real one lacks, and can choose the wrong order."], "values": {"formation_energy_eV_per_atom": -0.091, "energy_above_hull_meV_per_atom": 132, "cohesive_energy_eV_per_atom": 4.71, "band_gap_eV": 0.0, "states_at_fermi_level_per_eV_per_atom": 0.72, "unenhanced_sommerfeld_coefficient_mJ_per_K2_per_mol_of_atoms": 1.7, "density_g_per_cm3": 7.37, "volume_Å3_per_atom": 13.98, "magnetic_order": "ferrimagnetic", "kind_of_order_is_decided_in_this_method": true, "net_moment_μB_per_formula_unit": 3.6, "dimensions_of_bonding": 3, "is_polar": false, "nearest_neighbours_Å": {"Co–Co": 2.45, "Ti–Co": 2.88, "Y–Co": 2.88}, "neighbours": {"Y": "12 Co at 2.88 Å and 4 Ti at 3.01 Å", "Ti": "12 Co at 2.88 Å and 4 Y at 3.01 Å", "Co": "6 Co (3 at 2.45 and 3 at 2.46 Å), 3 Ti at 2.88 Å and 3 Y at 2.88 Å [icosahedron]"}, "lowest_mixture_of_other_formulas": [{"formula": "Y3Co8", "space_group": "Im-3m", "share_of_atoms": 0.569, "formation_energy_eV_per_atom": -0.14, "structure_is_by_analogy": true}, {"formula": "TiCo", "space_group": "Pm-3m", "share_of_atoms": 0.322, "formation_energy_eV_per_atom": -0.408, "structure_is_from": "the Materials Project"}, {"formula": "Y2TiCo16", "space_group": "R3m", "share_of_atoms": 0.109, "formation_energy_eV_per_atom": -0.11, "structure_is_by_analogy": true}], "energy_above_that_mixture_meV_per_atom": 132}, "structure": {"cell": {"a": 6.949}, "sites": [["Y", "4a", 0, 0, 0], ["Ti", "4c", 0.25, 0.25, 0.25], ["Co", "16e", 0.6248, 0.6248, 0.6248]], "relaxed_in": "r²SCAN", "before_relaxation": {"source": "a calculated one from the Alexandria database", "space_group": "F-43m", "cell": {"a": 6.939}, "sites": [["Y", "4a", 0, 0, 0], ["Ti", "4c", 0.25, 0.25, 0.25], ["Co", "16e", 0.6243, 0.6243, 0.6243]]}}, "run_times": {"relaxation_and_ground_state": ["The learned potential PET-OMat, first guess at the structure, which DFT may not use (6 atoms): 9 s on 4 vCPUs (AMD EPYC).", "r²SCAN single point (6 atoms, 5×5×5 k-mesh, spin-polarised): 14 s on 4 vCPUs (Intel Xeon).", "r²SCAN relaxation (6 atoms, 8×8×8 k-mesh, spin-polarised, 6 steps): 30 s on 4 vCPUs (Intel Xeon).", "r²SCAN relaxation, 2 runs (6 atoms, 432 k-points, spin-polarised): 6 s (2 steps) and 26 s (8 steps) on 16 vCPUs.", "r²SCAN single point, 12 runs: from 6 s (6 atoms, 8×8×8 k-mesh, light settings) to 46 s (6 atoms, 1,024 k-points, spin-polarised) on 4 vCPUs, summing to 5.1 min.", "r²SCAN single point, 2 runs (12 atoms, 256 k-points, spin-polarised, light settings): 15 to 40 s each on 16 vCPUs (Intel Xeon).", "r²SCAN single point with band energies (6 atoms, 1,024 k-points, bands at 108 k-points, spin-polarised): 32 s on 4 vCPUs (Intel Xeon).", "Together these used 49 vCPU-minutes."]}}